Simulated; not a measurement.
{"formula": "TlCu2TeCl8", "space_group": "P-1", "property": "magnetic ground state among collinear orders", "method": {"name": "r²SCAN+rVV10", "program": "dft", "known_error": "On insulators without a U in our tests, it told rightly whether a magnet has a net moment or is an antiferromagnet in 124 of 135, missed measured ordered moments by 0.4 μB on average, and gave an order to 9 of 22 that really have none. Its competing phases and elements may have used any of our builds. Put on one zero, their energies agreed within 0.13 meV per atom in nine of ten, but about one magnetic run in fifty ended in another state."}, "notes": ["The moments are spins alone, and a site's is that within a sphere whose radius is about 0.4 of its atom's shortest bond.", "A label such as Cl4 counts that element's sites, in the structure's order.", "The values with spin–orbit coupling rest on a further run, with no atom moved and the spins started along c. All the others leave it out.", "r²SCAN binds monovalent Cu in halides too weakly against divalent Cu and the metal, by 0.3 to 0.5 eV for each Cu atom in our tests against measurement. So it makes the real CuCl, CuBr and CuI unstable, and halides with less Cu too stable.", "Without a U, the gap in r²SCAN+rVV10 of a compound with moments on an open d shell can be several times too narrow."], "caution": "Some of these results are doubtful; see the notes after them.", "structure": {"cell": {"a": 6.531, "b": 6.273, "c": 7.518, "alpha": 79.66, "beta": 92.6, "gamma": 99.76}, "sites": [["Tl", "1a", 0, 0, 0], ["Cu", "2i", 0.4198, 0.8499, 0.175], ["Te", "1g", 0, 0.5, 0.5], ["Cl", "2i", 0.1352, 0.4196, 0.2151], ["Cl", "2i", 0.248, 0.8734, 0.4246], ["Cl", "2i", 0.2883, 0.3261, 0.6886], ["Cl", "2i", 0.4242, 0.7905, 0.8949]], "relaxed_in": "r²SCAN+rVV10", "starting_structure": "a calculated one from the Alexandria database"}, "values": {"magnetic_order": "ferromagnetic", "kind_of_order_is_decided_in_this_method": false, "net_moment_μB_per_formula_unit": 1.0, "magnetisation_T": 0.039, "site_moments_μB": {"Cu": 0.33, "Cl4": 0.1}, "with_spin_orbit": {"sizes_of_spin_moments_μB": {"Cu": 0.33}, "net_spin_moment_μB_per_formula_unit": 1.0}, "without_it_on_the_same_k_points": {"sizes_of_spin_moments_μB": {"Cu": 0.33}, "net_spin_moment_μB_per_formula_unit": 1.0}, "list_of_orders": [{"order": "spins opposed in none of the Cu–Cu pairs at 3.06 Å, all at 5.54 Å, all at 5.77 Å and none at 6.40 Å", "energy_meV_per_magnetic_atom": -0.2}, {"order": "spins opposed in none of the Cu–Cu pairs at 3.06 Å, none at 5.54 Å, all at 5.77 Å and all at 6.40 Å", "energy_meV_per_magnetic_atom": -0.2}, {"order": "parallel spins", "energy_meV_per_magnetic_atom": 0}, {"order": "spins opposed in none of the Cu–Cu pairs at 3.06 Å, all at 5.54 Å, none at 5.77 Å and all at 6.40 Å", "energy_meV_per_magnetic_atom": 0.3}, {"order": "spins opposed in all of the Cu–Cu pairs at 3.06 Å, all at 5.54 Å, none at 5.77 Å and all at 6.40 Å", "energy_meV_per_magnetic_atom": 62}]}, "ground_state": {"method": "r²SCAN+rVV10", "program": "dft", "energy_above_hull_meV_per_atom": 63}, "notes_on_the_results": {"notes": ["By their coarse meshes of k-points, the list's energies can be several meV off.", "The crystal's strongest bonds, judged by their lengths, formed layers before its relaxation, and now form a three-dimensional network.", "The magnetic order is undecided, since the lowest states are too close to rank with confidence. One of them has opposed spins and no net moment, and the values are for another.", "No state is clearly lower than this one, of those found from 23 collinear starts. The list's distances and energies, per Cu, are from rougher runs with fewer k-points, on the structure relaxed from parallel spins. With the full k-points, and relaxed only where that promised a gain, the best other state lies 0.2 meV per Cu lower. That is so slight that parallel spins are shown by convention. In the rougher runs, an opposed order at +0.9 meV per Cu has a gap in r²SCAN+rVV10 that is 0.19 eV wider than parallel spins'. The list leaves out further states, from +0.8 up."]}}